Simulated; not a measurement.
{"formula": "Rb2Zn3F8", "space_group": "C2/m", "property": "band gap", "method": {"name": "HSE06, without phonons or spin–orbit coupling, but for the values that name the coupling", "program": "dft"}, "notes": ["Coordinates of k are in the reciprocal axes of the conventional cell."], "structure": {"cell": {"a": 13.019, "b": 6.348, "c": 5.39, "beta": 108.61}, "sites": [["Rb", "4i", 0.2744, 0, 0.8271], ["Zn", "2a", 0, 0, 0], ["Zn", "4h", 0, 0.2591, 0.5], ["F", "4i", 0.0869, 0, 0.399], ["F", "4i", 0.4017, 0, 0.5201], ["F", "8j", 0.0852, 0.2168, 0.8765]], "relaxed_in": "r²SCAN", "starting_structure": "a calculated one from the Alexandria database"}, "values": {"band_gap_eV": 6.55, "gap_type": "indirect", "valence_top_at": "zone-boundary point k = (0, 0, 0.5)", "conduction_bottom_at": "Γ", "least_direct_gap_eV": 6.76, "least_direct_gap_at": "Γ", "band_gap_with_spin_orbit_eV": 6.54}, "ground_state": {"method": "r²SCAN", "program": "dft", "energy_above_hull_meV_per_atom": 49, "band_gap_eV": 4.86, "magnetic_order": "none"}, "notes_on_the_results": {"notes": ["The gap with spin–orbit coupling is HSE06's, less the 0.01 eV that the coupling takes from the gap in r²SCAN on this structure."], "on_the_method": {"known_error": "In our tests on 19 halides to which it gave over 6 eV, HSE06 was 2 eV narrower than the measured gap on average."}}, "run_times": {"this_property": ["HSE06 single point with band energies (13 atoms, 30 k-points, bands at 5 k-points): 16 s on 16 vCPUs (Intel Xeon).", "r²SCAN+SOC single point with band energies (13 atoms, 48 k-points, with a search for the band edges over many further k-points): 26 s on 16 vCPUs (Intel Xeon).", "Together these used 11 vCPU-minutes.", "Of these, the runs added for a study of the band edges with spin–orbit coupling (methods run: r²SCAN+SOC) used 6.9 vCPU-minutes.", "A calculation may also rest on runs that weren't added for it."]}}